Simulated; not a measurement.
{"formula": "NiCr3(SO4)6", "space_group": "R3", "property": "band gap", "method": {"name": "HSE06, without phonons or spin–orbit coupling", "program": "dft", "known_error": "In our tests on 44 magnetic insulators of 3d metals, HSE06 missed the measured gap, mostly an edge of absorption, by 0.7 eV on average, and was usually too wide."}, "notes": ["The least direct gap is taken within one spin.", "HSE06's band edges were sought on its k-mesh, at points where the ground state's bands lie at or near their edges, and where its own levels pointed to a narrower gap. So a place that symmetry doesn't fix is usually taken from those bands, and is only rough.", "HSE06 can hold up moments and open a false gap in a compound that is really a metal, as many with one d electron or a mixed valence are.", "Coordinates of k are in the reciprocal axes of the conventional cell.", "The remaining notes are on the crystal's structure and ground state.", "r²SCAN+U can choose the wrong magnetic order, or give one to a crystal that really has none."], "caution": "The crystal's structure or ground state is in some doubt; see the notes after the results.", "values": {"band_gap_eV": 1.03, "gap_type": "indirect", "valence_top_at": "zone-boundary point k = (0, 0, 1.5)", "conduction_bottom_at": "Γ", "least_direct_gap_eV": 1.07, "least_direct_gap_at": "near k = (0.29, −0.26, 0.2)", "sizes_of_the_largest_moments_within_atomic_spheres_μB": {"Cr": 2.46, "Ni": 1.76}}, "structure": {"cell": {"a": 8.136, "c": 22.059}, "sites": [["Ni", "3a", 0, 0, -0.0006], ["Cr", "3a", 0, 0, 0.2064], ["Cr", "3a", 0, 0, 0.4937], ["Cr", "3a", 0, 0, 0.6995], ["S", "9b", 0.001, 0.7097, 0.0992], ["S", "9b", 0.0504, 0.3777, 0.2673], ["O", "9b", -0.0154, 0.1897, 0.5424], ["O", "9b", 0.0471, 0.8316, 0.442], ["O", "9b", 0.0864, 0.8612, 0.7489], ["O", "9b", 0.0867, 0.853, 0.0521], ["O", "9b", 0.1418, 0.6875, 0.8238], ["O", "9b", 0.1624, 0.4659, 0.9296], ["O", "9b", 0.1872, 0.4281, 0.6138], ["O", "9b", 0.1996, 0.4448, 0.3157]], "relaxed_in": "r²SCAN+U (U = 2.4 eV on Ni and 1 eV on Cr)", "starting_structure": "a calculated one from the Materials Project"}, "ground_state": {"method": "r²SCAN+U", "program": "dft", "energy_above_hull_meV_per_atom": 17, "band_gap_eV": 0.08, "magnetic_order": "ferrimagnetic", "kind_of_order_is_decided_in_this_method": false}, "notes_on_the_results": {"notes": ["Both edges belong to the majority spin.", "The remaining notes are on the crystal's structure and ground state.", "The magnetic order is undecided, since the lowest states are too close to rank with confidence."]}, "run_times": {"this_property": ["HSE06 single point with band energies, 3 runs (34 atoms, 16 k-points, spin-polarised): from 2.2 min (bands at 3 k-points) to 6.3 min (bands at 19 k-points) on 16 vCPUs (AMD EPYC), summing to 14 min."]}}